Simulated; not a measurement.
{"formula": "Mn3Rh", "space_group": "I4/mmm", "property": "Bader charges", "method": {"name": "r²SCAN, with Bader's analysis of the density", "program": "our DFT code", "known_error": "In our tests on over 100 crystals, our DFT code's and VASP's mean charges of an element differed by 0.01 e in the median, and by about 0.3 e at most, in perchlorates, where our DFT code's match a calculation with all the electrons."}, "notes": ["Sites are numbered by element in the order of the structure's list, and are given only where an element's atoms differ by 0.05 e or more.", "A range is over the atoms of one site, which the magnetic order or its distortion makes unlike.", "A Bader charge is not an oxidation state: in a salt it's usually smaller, and in an alloy it also counts how the atoms share the space.", "Our own script averages the atoms' charges, and gives any maximum of the density on a bond between two like atoms of a non-metal or metalloid to those atoms.", "Electrons between the atoms, as in an electride, count as an atom's unless the density has a maximum there.", "The remaining notes are on the crystal's structure and ground state.", "r²SCAN can give a metal moments that are too large, or that the real one lacks, and can choose the wrong order.", "r²SCAN's large moments on Mn made several metals' volumes over 5% too large in our tests."], "caution": "The crystal's structure or ground state is in some doubt; see the notes after the results.", "values": {"mean_charges_e": {"Mn": 0.41, "Rh": -1.23}, "charges_of_unlike_sites_e": {"Mn1": 0.41, "Mn2": {"from": 0.36, "to": 0.44}, "Mn3": 0.41}, "mean_basin_volumes_Å3": {"Mn": 12.3, "Rh": 19.2}}, "structure": {"cell": {"a": 3.839, "c": 15.272}, "sites": [["Mn", "4c", 0, 0.5, 0], ["Mn", "4d", 0, 0.5, 0.25], ["Mn", "4e", 0, 0, 0.1222], ["Rh", "4e", 0, 0, 0.3761]], "relaxed_in": "r²SCAN", "starting_structure": "a calculated one from the Alexandria database"}, "ground_state": {"method": "r²SCAN", "program": "our DFT code", "energy_above_hull_meV_per_atom": 8, "magnetic_order": "ferrimagnetic"}, "notes_on_the_results": {"notes": ["The remaining notes are on the crystal's structure and ground state.", "The crystal lies 8 meV per atom above another structure of this formula, a measured one (COD 1523211) in space group Pm-3m.", "A non-collinear magnetic order, of which none was calculated, is likely to be lower.", "In its magnetic order, a distortion shifts atoms by up to 0.02 Å, which is averaged out in the structure that is given."]}, "run_times": {"this_property": ["Our DFT code, r²SCAN single point with Bader charges (8 atoms, 784 k-points, spin-polarised): 2.1 min on 4 vCPUs (AMD EPYC)."]}}